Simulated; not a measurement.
{"series": "Permittivity and gap: anatase TiO₂ with 1 M for Ti and 1 V for Ti in 8 formula units, in the lowest arrangement found, stress-free", "what_changes": "M", "about": "These values are gathered from the members' own records, and the series may have further members that aren't given here. A pair of members is compared in the methods that have both. The methods disagree on it if two put it in opposite orders, each by more than any stated margin, and it's otherwise too close to tell if one is within that margin. Signs are counted likewise. A percentage is null where the mean size is within the margin. Agreement between methods doesn't show that they're right.", "quantities": [{"quantity": "1000 over the mean static permittivity", "methods_and_checks": ["DFT in VASP at 0 K, in small ordered cells, from structures that the learned potential PET-MAD proposed. Each functional has its own relaxations. A ferroelectric cell's permittivity is that of one frozen domain. So a dopant or strain that makes it more polar can lower it here, and yet raise it at room temperature, by bringing the Curie point nearer. No such permittivity has a check against measurements. Of the checks against measurements that bear on such cells, r²SCAN+rVV10 passed 1 and missed 3, as the members' records say. It missed the check of changes with doping and alloying. A doped cell is one arrangement in one shape of cell, either of which can decide the sign of a change."], "members": [{"member": "Al", "note": "As the cell repeats, its added Al and V atoms form endless sheets of sites under 4 Å apart. By formal charges, its ions' shifts give a polarisation in µC/cm² of 3.5 in r²SCAN+rVV10, 2 in PBEsol and 0 in the LDA. Its own record lists a doubt.", "r²SCAN+rVV10": 18.0, "PBEsol": 10.8, "LDA": 17.1}, {"member": "Ga", "note": "As the cell repeats, its added Ga and V atoms form endless sheets of sites under 4 Å apart.", "r²SCAN+rVV10": 18.5, "PBEsol": 19.1, "LDA": 23.1}, {"member": "In", "note": "As the cell repeats, its added In and V atoms form endless sheets of sites under 4 Å apart. By formal charges, its ions' shifts give a polarisation in µC/cm² of 8.8 in r²SCAN+rVV10, 8.6 in PBEsol and 9.1 in the LDA. Its own record lists a doubt.", "r²SCAN+rVV10": 16.6, "PBEsol": 15.5, "LDA": 23.1}, {"member": "La", "note": "As the cell repeats, its added La and V atoms form endless sheets of sites under 4 Å apart. By formal charges, its ions' shifts give a polarisation in µC/cm² of 9.4 in r²SCAN+rVV10, 8.3 in PBEsol and 8.3 in the LDA. Its own record lists a doubt.", "r²SCAN+rVV10": 17.4, "PBEsol": 7.9, "LDA": 22.9}, {"member": "Sc", "note": "As the cell repeats, its added Sc and V atoms form endless sheets of sites under 4 Å apart.", "r²SCAN+rVV10": 20.4, "PBEsol": 19.1, "LDA": 22.8}, {"member": "Y", "note": "As the cell repeats, its added Y and V atoms form endless sheets of sites under 4 Å apart. By formal charges, its ions' shifts give a polarisation in µC/cm² of 7.5 in r²SCAN+rVV10, 7 in PBEsol and 8.4 in the LDA. Its own record lists a doubt.", "r²SCAN+rVV10": 8.9, "PBEsol": 6.4, "LDA": 17.8}], "agreement": {"margin": 0.4, "all methods": {"on_each_member's_sign": {"agree": 6, "disagree": 0}, "on_each_pair's_order": {"agree": 6, "disagree": 4, "too_close_to_tell": 5}}, "PBEsol against r²SCAN+rVV10": {"on_each_member's_sign": {"agree": 6, "disagree": 0}, "on_each_pair's_order": {"agree": 12, "disagree": 2, "too_close_to_tell": 1}, "mean_difference": -3.5, "mean_absolute_difference_as_percent_of_the_mean_size": 22.2, "mean_absolute_difference_in_changes_between_members_as_percent_of_their_mean_size": 109.7}, "LDA against r²SCAN+rVV10": {"on_each_member's_sign": {"agree": 6, "disagree": 0}, "on_each_pair's_order": {"agree": 6, "disagree": 3, "too_close_to_tell": 6}, "mean_difference": 4.5, "mean_absolute_difference_as_percent_of_the_mean_size": 28.9, "mean_absolute_difference_in_changes_between_members_as_percent_of_their_mean_size": 97.5}}}, {"quantity": "the permittivity between fields of ±1 MV/cm along the most polarisable axis", "methods_and_checks": ["DFT in VASP at 0 K, in small ordered cells, from structures that the learned potential PET-MAD proposed. Each functional has its own relaxations. Of the checks against measurements that bear on such cells, r²SCAN+rVV10 passed none and missed 1, as the members' records say. A doped cell is one arrangement in one shape of cell, either of which can decide the sign of a change."], "members": [{"member": "Al", "note": "As the cell repeats, its added Al and V atoms form endless sheets of sites under 4 Å apart. The field switches it in r²SCAN+rVV10 and PBEsol. Its own record lists a doubt.", "r²SCAN+rVV10": 98.8, "PBEsol": 95.0, "LDA": 65.7}, {"member": "Ga", "note": "As the cell repeats, its added Ga and V atoms form endless sheets of sites under 4 Å apart.", "r²SCAN+rVV10": 64.3, "PBEsol": 61.6, "LDA": 50.0}, {"member": "In", "note": "As the cell repeats, its added In and V atoms form endless sheets of sites under 4 Å apart. Its own record lists a doubt.", "r²SCAN+rVV10": 80.7, "PBEsol": 83.1, "LDA": 63.3}, {"member": "La", "note": "As the cell repeats, its added La and V atoms form endless sheets of sites under 4 Å apart. Its own record lists a doubt.", "r²SCAN+rVV10": 69.7, "PBEsol": 79.1, "LDA": 58.2}, {"member": "Sc", "note": "As the cell repeats, its added Sc and V atoms form endless sheets of sites under 4 Å apart.", "r²SCAN+rVV10": 57.8, "PBEsol": 61.2, "LDA": 50.7}, {"member": "Y", "note": "As the cell repeats, its added Y and V atoms form endless sheets of sites under 4 Å apart. The field switches it in r²SCAN+rVV10. Its own record lists a doubt.", "r²SCAN+rVV10": 99.4, "PBEsol": 99.6, "LDA": 75.1}], "agreement": {"margin": 2.3, "all methods": {"on_each_member's_sign": {"agree": 6, "disagree": 0}, "on_each_pair's_order": {"agree": 13, "disagree": 0, "too_close_to_tell": 2}}, "PBEsol against r²SCAN+rVV10": {"on_each_member's_sign": {"agree": 6, "disagree": 0}, "on_each_pair's_order": {"agree": 13, "disagree": 0, "too_close_to_tell": 2}, "mean_difference": 1.48, "mean_absolute_difference_as_percent_of_the_mean_size": 4.7, "mean_absolute_difference_in_changes_between_members_as_percent_of_their_mean_size": 26.8}, "LDA against r²SCAN+rVV10": {"on_each_member's_sign": {"agree": 6, "disagree": 0}, "on_each_pair's_order": {"agree": 13, "disagree": 0, "too_close_to_tell": 2}, "mean_difference": -17.9, "mean_absolute_difference_as_percent_of_the_mean_size": 22.9, "mean_absolute_difference_in_changes_between_members_as_percent_of_their_mean_size": 53.2}}}, {"quantity": "the gap, in eV", "methods_and_checks": ["DFT in VASP at 0 K, in small ordered cells, from structures that the learned potential PET-MAD proposed. Each functional has its own relaxations, but for the hybrids and any G₀W₀, which are on the r²SCAN+rVV10 structures. Of the checks against measurements that bear on such cells, HSE06 passed 1 and missed none, as the members' records say. A doped cell is one arrangement in one shape of cell, either of which can decide the sign of a change."], "members": [{"member": "Al", "note": "As the cell repeats, its added Al and V atoms form endless sheets of sites under 4 Å apart. Its own record lists a doubt.", "r²SCAN+rVV10": 1.99, "PBEsol": 1.74, "LDA": 1.71, "HSE06": 3.1, "dielectric-dependent hybrid": 3.0}, {"member": "Ga", "note": "As the cell repeats, its added Ga and V atoms form endless sheets of sites under 4 Å apart.", "r²SCAN+rVV10": 2.29, "PBEsol": 2.06, "LDA": 2.04, "HSE06": 3.43, "dielectric-dependent hybrid": 3.28}, {"member": "In", "note": "As the cell repeats, its added In and V atoms form endless sheets of sites under 4 Å apart. Its own record lists a doubt.", "r²SCAN+rVV10": 2.18, "PBEsol": 1.97, "LDA": 1.93, "HSE06": 3.37, "dielectric-dependent hybrid": 3.3}, {"member": "La", "note": "As the cell repeats, its added La and V atoms form endless sheets of sites under 4 Å apart. Its own record lists a doubt.", "r²SCAN+rVV10": 2.26, "PBEsol": 1.98, "LDA": 1.86, "HSE06": 3.47, "dielectric-dependent hybrid": 3.48}, {"member": "Sc", "note": "As the cell repeats, its added Sc and V atoms form endless sheets of sites under 4 Å apart.", "r²SCAN+rVV10": 2.16, "PBEsol": 1.87, "LDA": 1.85, "HSE06": 3.28, "dielectric-dependent hybrid": 3.12}, {"member": "Y", "note": "As the cell repeats, its added Y and V atoms form endless sheets of sites under 4 Å apart. Its own record lists a doubt.", "r²SCAN+rVV10": 2.1, "PBEsol": 1.84, "LDA": 1.75, "HSE06": 3.24, "dielectric-dependent hybrid": 3.23}], "agreement": {"margin": 0.02, "all methods": {"on_each_member's_sign": {"agree": 6, "disagree": 0}, "on_each_pair's_order": {"agree": 9, "disagree": 3, "too_close_to_tell": 3}}, "PBEsol against r²SCAN+rVV10": {"on_each_member's_sign": {"agree": 6, "disagree": 0}, "on_each_pair's_order": {"agree": 13, "disagree": 0, "too_close_to_tell": 2}, "mean_difference": -0.253, "mean_absolute_difference_as_percent_of_the_mean_size": 11.7, "mean_absolute_difference_in_changes_between_members_as_percent_of_their_mean_size": 28.0}, "LDA against r²SCAN+rVV10": {"on_each_member's_sign": {"agree": 6, "disagree": 0}, "on_each_pair's_order": {"agree": 12, "disagree": 1, "too_close_to_tell": 2}, "mean_difference": -0.307, "mean_absolute_difference_as_percent_of_the_mean_size": 14.2, "mean_absolute_difference_in_changes_between_members_as_percent_of_their_mean_size": 54.0}, "HSE06 against r²SCAN+rVV10": {"on_each_member's_sign": {"agree": 6, "disagree": 0}, "on_each_pair's_order": {"agree": 13, "disagree": 1, "too_close_to_tell": 1}, "mean_difference": 1.15, "mean_absolute_difference_as_percent_of_the_mean_size": 53.2, "mean_absolute_difference_in_changes_between_members_as_percent_of_their_mean_size": 35.5}, "dielectric-dependent hybrid against r²SCAN+rVV10": {"on_each_member's_sign": {"agree": 6, "disagree": 0}, "on_each_pair's_order": {"agree": 11, "disagree": 2, "too_close_to_tell": 2}, "mean_difference": 1.07, "mean_absolute_difference_as_percent_of_the_mean_size": 49.5, "mean_absolute_difference_in_changes_between_members_as_percent_of_their_mean_size": 91.5}}}]}